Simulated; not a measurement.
{"formula": "LaYCu4", "space_group": "Immm", "property": "optical response and colour of a metal", "method": {"name": "r²SCAN", "program": "dft", "known_error": "In our tests on 21 metals, its reflectance near 633 nm missed the measured one by 4 percentage points in the median, but by 19 to 28 in copper, TiN and AuAl₂, and in an earlier test by 38 in VN."}, "notes": ["The spectrum is that of independent particles, without local fields or spin–orbit coupling. The free electrons' damping isn't calculated, but taken as 0.1 eV. The transitions between bands are smeared by 0.1 eV, and their lifetimes, which would smooth peaks and dips, are left out.", "A reflectance is a flat surface's at normal incidence, and the colour is that of its mirror reflection in daylight. They and ε are means over polarisations. The film is free-standing and has that mean ε, and the sunlight is AM1.5G. The sphere is far smaller than the wavelength, and a value for a range is a mean over photon energy. The dip is the lowest clear local minimum from 390 to 750 nm, and its place is only rough.", "r²SCAN puts the filled d bands of Cu too high, so any transitions from them begin too low, in a true metal by some tenths of an eV. r²SCAN misplaces the f levels of La, so the transitions from or to them are unreliable.", "The lowest plasmon is taken as the first energy at which ε₁ rises through zero with an ε₂ under 2, or under 5 if that zero is sharp. The strongest peak of energy loss can lie far higher. Over 8 eV ε₁ often grazes zero, so the plasmon can be many eV wide, and another zero could have counted. Its energy hasn't been tested against measurement."], "structure": {"cell": {"a": 4.225, "b": 7.368, "c": 7.471}, "sites": [["La", "2a", 0, 0, 0], ["Y", "2c", 0.5, 0.5, 0], ["Cu", "8l", 0, 0.3337, 0.2423]], "relaxed_in": "r²SCAN", "starting_structure": "a calculated one from the Alexandria database"}, "values": {"unscreened_plasma_energy_of_free_electrons_eV": 4.48, "least_unscreened_plasma_energy_over_polarisations_eV": 3.32, "polarisation_of_plasmon_and_onset": "along a", "lowest_plasmon_eV": 11.96, "interband_onset_eV": null, "reflectance_percent": {"450 nm": 42, "550 nm": 64, "633 nm": 76, "650 nm": 77}, "permittivity_at_633_nm": {"ε1": -13, "ε2": 8.0}, "dip_in_reflectance": {"wavelength_nm": 480, "reflectance_percent": 38}, "interband_ε2": {"0.5 eV": 94, "0.75 eV": 76, "1 eV": 46, "1.25 eV": 30, "1.5 eV": 19, "2 eV": 7.2, "3 eV": 10, "5 eV": 4.6}, "plasmonic_quality_−ε1/ε2_at_633_nm": 1.6, "colour_CIELAB": {"L*": 83, "a*": 9, "b*": 21, "C*": 23}, "sunlight_absorbed_by_an_opaque_piece_percent": 30, "daylight_through_a_10_nm_film_percent": 50, "width_of_hyperbolic_range_eV": 0.0, "absorption_of_a_small_sphere_in_water_um2_per_um3": {"400 to 700 nm": 27, "700 to 1350 nm": 3.3}, "mean_interband_ε2_from_800_to_2500_nm": 51}, "ground_state": {"method": "r²SCAN", "program": "dft", "energy_above_hull_meV_per_atom": 11, "magnetic_order": "none"}, "notes_on_the_results": {"notes": ["The free electrons' plasma energy is 4.48 eV (5.1 along a, 4.8 along b and 3.3 along c). The plasmon is given for light polarised along a, where the crystal conducts best. With the transitions between bands, the lowest plasmon lies at 11.96 eV, where that polarisation's ε₁ rises through zero and ε₂, with the free electrons' part, is 0.70.", "Up to 8 eV, the mean ε₂ of the transitions between bands has a local peak of 10 at 3.0 eV. For light polarised along a, the ε₂ of the transitions between bands is already over 1 at 0.3 eV, the lowest energy that is looked at, so no onset is given. A clear window, in which it stays under 1 just above the plasmon, is looked for only where the plasmon lies under 5 eV.", "At 633 nm, depending on the polarisation, it reflects 80% along a, 78% along b and 71% along c, a contrast of 9 points.", "Between 0.5 and 5 eV, a small sphere of it in water absorbs with its most prominent peak at 2.35 eV, where its cross-section for each volume is 48 μm² per μm³ and ε is −4.1 + 5.1i for the polarisation that absorbs most. By 5 eV that cross-section has risen further, to 104. The sphere's plasmon needs ε₁ near −3.5 and a small ε₂.", "From 2.55 eV to 3.44 eV, ε₁ is negative for one polarisation and positive for another, and that is the widest of several such stretches. But to count as hyperbolic it has to be larger in size than ε₂ in both, and no such range is 0.05 eV wide. Within that stretch it comes nearest at 2.88 eV, where ε is −2.1 + 10i along a, −1.8 + 10i along b and 2.1 + 9.9i along c."]}, "run_times": {"this_property": ["r²SCAN single point with independent-particle optics (6 atoms, 500 k-points, 250-point k-mesh for the optics, 102 bands, k·p interpolation between the k-points): 64 s on 4 vCPUs (AMD EPYC)."]}}